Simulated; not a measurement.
{"material": "Bi(0001) on Si-ended Mo₅Si₃(110) (W₅Si₃ structure)", "family": "metal films on silicides and a germanide", "design": {"metal": "Bi(0001)", "substrate": "Mo5Si3(110):Si"}, "interface": "Bi(0001) on Si-ended Mo₅Si₃(110) (W₅Si₃ structure)", "metal_structure": "α-arsenic", "model": "A clean film on a clean face, at 0 K. It is strained to a common cell with at least six of its atoms to a layer, and never to a smaller one or a multiple of that, even where the two lattices match, so it usually meets the face at many different sites. The work of adhesion is the work to part them, or twice the metal's surface energy if that is less. The contact angle follows from it by the Young–Dupré equation.", "method": "r²SCAN+rVV10 with PAW at 450 eV, in the DFT code. The learned potential PET-MAD searched for the face's reconstruction and the film's placing, and DFT relaxed the lowest that it found, with the ceramic's lower half held and the film's outer layers rigid. There is no dipole correction. Each material's crystal and surface energy, and an insulator's band edges, were calculated once beforehand, and aren't among this design's timed runs.", "check_against_measurements": {"summary": "No measurement of wetting was found for these crystals, so the values are unchecked. On insulating oxides and halides, the same method's changes were 0.73 J/m² off, against 0.84 for predicting none.", "properties": {}}, "known_limit": "The work to part is the strained film's, while the metal's surface energy is the unstrained one. The contact angle, the cap on the work of adhesion and any interface energy therefore mix the two, and may be biased where the strain changes the film's area by over 5%, as it does in this cell. The size of that bias wasn't calculated.", "warnings": ["This face's ending names its highest atoms, or an ionic crystal's highest cation, which needn't make up its whole outer plane.", "To fit the cell, the film is strained by over 7% in one direction, far more than a thick film would hold. The work to part is that strained film's, while the metal's surface energy, which sets the contact angle and caps the work of adhesion, is the unstrained one.", "There is no spin–orbit coupling, which weakens the bonds of metallic bismuth, and lowers the conduction edge of a compound of lead or bismuth."], "work_of_adhesion_J_per_m2": 0.62, "work_to_part_J_per_m2": 0.8, "work_to_part_before_sides_relax_J_per_m2": 1.0, "work_to_part_by_PET_MAD_J_per_m2": 0.48, "given_back_as_sides_relax_J_per_m2": {"film": 0.17, "ceramic": 0.03}, "contact_angle_degrees": 0, "metal_surface_energy_J_per_m2": 0.31, "ceramic_surface_energy_mean_of_both_faces_J_per_m2": 2.82, "first_layer_above_highest_ceramic_atom_angstrom": 2.16, "first_layer_to_nearest_ceramic_atom": {"Bi–Mo": {"least_angstrom": 2.89, "mean_angstrom": 3.65, "film_atoms": 8, "film_atoms_near_the_least": 3, "near_means_within_angstrom": 0.35}, "Bi–Si": {"least_angstrom": 2.72, "mean_angstrom": 3.01, "film_atoms": 8, "film_atoms_near_the_least": 5, "near_means_within_angstrom": 0.35}}, "in_the_top_angstrom_of_a_cell_of_the_bare_face": "3 Si", "area_angstrom2": 133.0, "film_principal_strains": [0.0202, -0.0795], "angle_as_laid_between_film_shortest_in_plane_bond_and_face_shortest_repeat_degrees": 21.7, "k_mesh": [4, 2, 1], "crystals": ["Mo₅Si₃ is indexed in I4/mcm, with a = 9.626 Å, c = 4.884 Å, as DFT relaxed it. It started from the Crystallography Open Database's entry 1537674, which PET-MAD relaxed first.", "Bi is indexed in R-3m, with a = 4.521 Å, c = 12.034 Å, as DFT relaxed it. It started from the Crystallography Open Database's entry 9009658, which PET-MAD relaxed first."], "structure_relaxed_by_PET_MAD": {"cell_angstrom": [[-5.582, 4.597, 0.0], [-12.179, -13.79, 0.0], [0.0, 0.0, 36.087]], "elements": ["Mo", "Mo", "Mo", "Mo", "Mo", "Mo", "Mo", "Mo", "Si", "Si", "Si", "Si", "Mo", "Mo", "Mo", "Mo", "Mo", "Mo", "Mo", "Mo", "Mo", "Mo", "Mo", "Mo", "Mo", "Mo", "Mo", "Mo", "Si", "Si", "Si", "Si", "Si", "Si", "Si", "Si", "Mo", "Mo", "Mo", "Mo", "Mo", "Mo", "Mo", "Mo", "Si", "Si", "Si", "Si", "Mo", "Mo", "Mo", "Mo", "Mo", "Mo", "Mo", "Mo", "Si", "Si", "Si", "Si", "Si", "Si", "Si", "Si", "Mo", "Mo", "Mo", "Mo", "Mo", "Mo", "Mo", "Mo", "Si", "Si", "Si", "Si", "Mo", "Mo", "Mo", "Mo", "Mo", "Mo", "Mo", "Mo", "Mo", "Mo", "Mo", "Mo", "Mo", "Mo", "Mo", "Mo", "Si", "Si", "Si", "Si", "Si", "Si", "Si", "Si", "Mo", "Mo", "Mo", "Mo", "Mo", "Mo", "Mo", "Mo", "Si", "Si", "Si", "Si", "Mo", "Mo", "Mo", "Mo", "Mo", "Mo", "Mo", "Mo", "Si", "Si", "Si", "Si", "Si", "Si", "Si", "Si", "Bi", "Bi", "Bi", "Bi", "Bi", "Bi", "Bi", "Bi", "Bi", "Bi", "Bi", "Bi", "Bi", "Bi", "Bi", "Bi", "Bi", "Bi", "Bi", "Bi", "Bi", "Bi", "Bi", "Bi", "Bi", "Bi", "Bi", "Bi", "Bi", "Bi", "Bi", "Bi", "Bi", "Bi", "Bi", "Bi", "Bi", "Bi", "Bi", "Bi", "Bi", "Bi", "Bi", "Bi", "Bi", "Bi", "Bi", "Bi"], "positions_angstrom": [[-11.741, -6.165, 5.73], [-10.092, -1.568, 5.73], [-13.39, -10.762, 5.73], [-2.861, -1.568, 5.73], [-14.076, -5.328, 5.73], [-6.845, -5.328, 5.73], [-15.725, -9.924, 5.73], [-5.196, -0.731, 5.73], [-13.733, -8.045, 5.5], [-12.084, -3.448, 5.5], [-3.203, 1.149, 5.5], [-4.852, -3.448, 5.5], [-15.982, -7.238, 6.611], [-8.75, -7.238, 6.611], [-5.452, 1.956, 6.611], [-7.101, -2.641, 6.611], [-11.484, -8.852, 6.611], [-9.835, -4.255, 6.611], [-0.955, 0.342, 6.611], [-8.186, 0.342, 6.611], [-13.326, -6.909, 7.953], [-11.676, -2.312, 7.953], [-2.796, 2.285, 7.953], [-4.445, -2.312, 7.953], [-14.14, -9.181, 7.953], [-12.491, -4.584, 7.953], [-3.611, 0.013, 7.953], [-5.26, -4.584, 7.953], [-10.755, -6.519, 7.956], [-9.106, -1.922, 7.956], [-12.404, -11.116, 7.956], [-1.875, -1.922, 7.956], [-9.479, -9.57, 7.956], [-7.83, -4.974, 7.956], [-16.711, -9.57, 7.956], [-6.181, -0.377, 7.956], [-11.471, -8.856, 9.276], [-9.822, -4.259, 9.276], [-0.942, 0.338, 9.276], [-8.173, 0.338, 9.276], [-15.995, -7.233, 9.277], [-8.763, -7.233, 9.277], [-5.465, 1.96, 9.277], [-7.114, -2.636, 9.277], [-13.733, -8.044, 10.231], [-12.084, -3.448, 10.231], [-3.203, 1.149, 10.231], [-4.852, -3.448, 10.231], [-14.196, -5.284, 10.335], [-6.965, -5.284, 10.335], [-15.846, -9.881, 10.335], [-5.316, -0.687, 10.335], [-11.62, -6.208, 10.335], [-9.971, -1.611, 10.335], [-13.269, -10.805, 10.335], [-2.74, -1.611, 10.335], [-10.117, -8.044, 11.35], [-8.468, -3.448, 11.35], [-11.766, -12.641, 11.35], [-6.819, 1.149, 11.35], [-9.293, -5.746, 11.35], [-7.644, -1.149, 11.35], [-10.942, -10.343, 11.35], [-5.995, 3.448, 11.35], [-12.454, -8.504, 12.367], [-10.804, -3.912, 12.367], [-1.928, 0.691, 12.365], [-3.575, -3.908, 12.366], [-15.013, -7.589, 12.364], [-7.778, -7.591, 12.364], [-4.484, 1.607, 12.363], [-6.13, -2.993, 12.364], [-12.914, -5.758, 12.457], [-5.68, -5.758, 12.456], [-14.56, -10.341, 12.456], [-4.03, -1.15, 12.456], [-9.588, -9.534, 13.408], [-7.936, -4.942, 13.402], [-16.819, -9.534, 13.406], [-6.288, -0.341, 13.404], [-10.652, -6.562, 13.411], [-9.0, -1.964, 13.404], [-12.302, -11.154, 13.398], [-1.77, -1.96, 13.399], [-14.153, -9.201, 14.761], [-12.491, -4.614, 14.757], [-3.629, -0.006, 14.765], [-5.264, -4.613, 14.755], [-13.326, -6.897, 14.764], [-6.079, -6.903, 14.766], [-14.981, -11.485, 14.756], [-4.442, -2.296, 14.756], [-11.576, -8.831, 14.789], [-9.923, -4.229, 14.786], [-1.046, 0.383, 14.771], [-8.272, 0.363, 14.773], [-15.905, -7.265, 14.778], [-8.662, -7.286, 14.772], [-5.366, 1.918, 14.786], [-7.017, -2.674, 14.772], [-10.674, -6.561, 16.136], [-9.031, -1.954, 16.156], [-12.345, -11.146, 16.154], [-1.809, -1.944, 16.119], [-9.552, -9.538, 16.163], [-7.901, -4.962, 16.125], [-16.804, -9.545, 16.136], [-6.256, -0.356, 16.147], [-12.905, -5.756, 17.122], [-5.667, -5.772, 17.127], [-14.573, -10.343, 17.128], [-4.039, -1.142, 17.136], [-15.048, -7.589, 17.161], [-7.754, -7.61, 17.121], [-4.494, 1.636, 17.19], [-6.104, -2.998, 17.109], [-12.464, -8.51, 17.195], [-10.806, -3.94, 17.193], [-1.979, 0.718, 17.106], [-3.599, -3.901, 17.116], [-9.24, -5.784, 18.117], [-7.641, -1.144, 18.164], [-10.955, -10.354, 18.166], [-6.09, 3.495, 18.144], [-10.113, -8.058, 18.185], [-8.43, -3.466, 18.144], [-11.802, -12.639, 18.153], [-6.862, 1.165, 18.118], [-16.549, -11.615, 20.248], [-17.986, -7.314, 20.829], [-19.858, -14.904, 20.956], [-21.032, -10.864, 20.297], [-23.244, -18.028, 20.169], [-24.169, -14.094, 20.133], [-25.903, -21.77, 19.833], [-27.323, -17.555, 20.897], [-18.972, -12.213, 22.055], [-20.396, -8.612, 22.289], [-22.541, -15.805, 22.21], [-23.25, -11.984, 22.15], [-25.286, -19.598, 21.892], [-26.639, -14.723, 21.899], [-15.779, -9.097, 21.862], [-29.836, -18.37, 22.362], [-18.226, -10.038, 24.963], [-13.912, -10.612, 24.963], [-21.27, -13.485, 24.963], [-16.957, -14.06, 24.963], [-24.315, -16.933, 24.963], [-20.001, -17.508, 24.963], [-27.359, -20.38, 24.963], [-23.046, -20.955, 24.963], [-16.365, -11.57, 26.576], [-17.634, -7.548, 26.576], [-19.409, -15.018, 26.576], [-20.678, -10.996, 26.576], [-22.454, -18.465, 26.576], [-23.723, -14.443, 26.576], [-25.498, -21.913, 26.576], [-26.767, -17.891, 26.576], [-18.817, -12.528, 28.974], [-20.086, -8.506, 28.974], [-21.862, -15.975, 28.974], [-23.131, -11.953, 28.974], [-24.907, -19.423, 28.974], [-26.176, -15.401, 28.974], [-15.773, -9.08, 28.974], [-29.22, -18.848, 28.974], [-18.226, -10.038, 30.587], [-13.912, -10.612, 30.587], [-21.27, -13.485, 30.587], [-16.957, -14.06, 30.587], [-24.315, -16.933, 30.587], [-20.001, -17.508, 30.587], [-27.359, -20.38, 30.587], [-23.046, -20.955, 30.587]]}, "structure_relaxed_by_DFT": {"cell_angstrom": [[-5.582, 4.597, 0.0], [-12.179, -13.79, 0.0], [0.0, 0.0, 36.087]], "elements": ["Mo", "Mo", "Mo", "Mo", "Mo", "Mo", "Mo", "Mo", "Si", "Si", "Si", "Si", "Mo", "Mo", "Mo", "Mo", "Mo", "Mo", "Mo", "Mo", "Mo", "Mo", "Mo", "Mo", "Mo", "Mo", "Mo", "Mo", "Si", "Si", "Si", "Si", "Si", "Si", "Si", "Si", "Mo", "Mo", "Mo", "Mo", "Mo", "Mo", "Mo", "Mo", "Si", "Si", "Si", "Si", "Mo", "Mo", "Mo", "Mo", "Mo", "Mo", "Mo", "Mo", "Si", "Si", "Si", "Si", "Si", "Si", "Si", "Si", "Mo", "Mo", "Mo", "Mo", "Mo", "Mo", "Mo", "Mo", "Si", "Si", "Si", "Si", "Mo", "Mo", "Mo", "Mo", "Mo", "Mo", "Mo", "Mo", "Mo", "Mo", "Mo", "Mo", "Mo", "Mo", "Mo", "Mo", "Si", "Si", "Si", "Si", "Si", "Si", "Si", "Si", "Mo", "Mo", "Mo", "Mo", "Mo", "Mo", "Mo", "Mo", "Si", "Si", "Si", "Si", "Mo", "Mo", "Mo", "Mo", "Mo", "Mo", "Mo", "Mo", "Si", "Si", "Si", "Si", "Si", "Si", "Si", "Si", "Bi", "Bi", "Bi", "Bi", "Bi", "Bi", "Bi", "Bi", "Bi", "Bi", "Bi", "Bi", "Bi", "Bi", "Bi", "Bi", "Bi", "Bi", "Bi", "Bi", "Bi", "Bi", "Bi", "Bi", "Bi", "Bi", "Bi", "Bi", "Bi", "Bi", "Bi", "Bi", "Bi", "Bi", "Bi", "Bi", "Bi", "Bi", "Bi", "Bi", "Bi", "Bi", "Bi", "Bi", "Bi", "Bi", "Bi", "Bi"], "positions_angstrom": [[-11.741, -6.165, 5.73], [-10.092, -1.568, 5.73], [-13.39, -10.762, 5.73], [-2.861, -1.568, 5.73], [-14.076, -5.328, 5.73], [-6.845, -5.328, 5.73], [-15.725, -9.924, 5.73], [-5.196, -0.731, 5.73], [-13.733, -8.045, 5.5], [-12.084, -3.448, 5.5], [-3.203, 1.149, 5.5], [-4.852, -3.448, 5.5], [-15.982, -7.238, 6.611], [-8.75, -7.238, 6.611], [-5.452, 1.956, 6.611], [-7.101, -2.641, 6.611], [-11.484, -8.852, 6.611], [-9.835, -4.255, 6.611], [-0.955, 0.342, 6.611], [-8.186, 0.342, 6.611], [-13.326, -6.909, 7.953], [-11.676, -2.312, 7.953], [-2.796, 2.285, 7.953], [-4.445, -2.312, 7.953], [-14.14, -9.181, 7.953], [-12.491, -4.584, 7.953], [-3.611, 0.013, 7.953], [-5.26, -4.584, 7.953], [-10.755, -6.519, 7.956], [-9.106, -1.922, 7.956], [-12.404, -11.116, 7.956], [-1.875, -1.922, 7.956], [-9.479, -9.57, 7.956], [-7.83, -4.974, 7.956], [-16.711, -9.57, 7.956], [-6.181, -0.377, 7.956], [-11.471, -8.856, 9.276], [-9.822, -4.259, 9.276], [-0.942, 0.338, 9.276], [-8.173, 0.338, 9.276], [-15.995, -7.233, 9.277], [-8.763, -7.233, 9.277], [-5.465, 1.96, 9.277], [-7.114, -2.636, 9.277], [-13.733, -8.044, 10.231], [-12.084, -3.448, 10.231], [-3.203, 1.149, 10.231], [-4.852, -3.448, 10.231], [-14.196, -5.284, 10.335], [-6.965, -5.284, 10.335], [-15.846, -9.881, 10.335], [-5.316, -0.687, 10.335], [-11.62, -6.208, 10.335], [-9.971, -1.611, 10.335], [-13.269, -10.805, 10.335], [-2.74, -1.611, 10.335], [-10.117, -8.044, 11.35], [-8.468, -3.448, 11.35], [-11.766, -12.641, 11.35], [-6.819, 1.149, 11.35], [-9.293, -5.746, 11.35], [-7.644, -1.149, 11.35], [-10.942, -10.343, 11.35], [-5.995, 3.448, 11.35], [-12.451, -8.502, 12.351], [-10.803, -3.91, 12.341], [-1.926, 0.694, 12.348], [-3.57, -3.906, 12.342], [-15.016, -7.585, 12.35], [-7.782, -7.588, 12.349], [-4.489, 1.612, 12.341], [-6.137, -2.991, 12.347], [-12.912, -5.753, 12.482], [-5.678, -5.75, 12.474], [-14.557, -10.336, 12.48], [-4.029, -1.141, 12.471], [-9.597, -9.53, 13.399], [-7.951, -4.934, 13.392], [-16.828, -9.525, 13.397], [-6.299, -0.335, 13.393], [-10.64, -6.563, 13.4], [-8.998, -1.963, 13.398], [-12.289, -11.154, 13.395], [-1.759, -1.964, 13.386], [-14.158, -9.194, 14.759], [-12.49, -4.611, 14.75], [-3.623, -0.007, 14.749], [-5.273, -4.606, 14.745], [-13.321, -6.893, 14.765], [-6.091, -6.887, 14.753], [-14.973, -11.479, 14.749], [-4.437, -2.29, 14.736], [-11.597, -8.826, 14.762], [-9.946, -4.2, 14.747], [-1.056, 0.391, 14.738], [-8.296, 0.364, 14.743], [-15.881, -7.264, 14.762], [-8.651, -7.291, 14.747], [-5.34, 1.92, 14.745], [-7.009, -2.667, 14.74], [-10.686, -6.554, 16.097], [-9.036, -1.958, 16.138], [-12.338, -11.127, 16.121], [-1.799, -1.943, 16.055], [-9.556, -9.546, 16.117], [-7.909, -4.947, 16.063], [-16.799, -9.544, 16.11], [-6.256, -0.338, 16.102], [-12.908, -5.728, 17.104], [-5.667, -5.757, 17.12], [-14.577, -10.361, 17.103], [-4.04, -1.136, 17.11], [-15.041, -7.581, 17.147], [-7.722, -7.606, 17.075], [-4.497, 1.626, 17.148], [-6.078, -3.008, 17.052], [-12.45, -8.523, 17.171], [-10.814, -3.926, 17.132], [-1.986, 0.717, 17.049], [-3.612, -3.876, 17.074], [-9.21, -5.786, 18.073], [-7.611, -1.157, 18.117], [-10.936, -10.348, 18.148], [-6.114, 3.489, 18.112], [-10.111, -8.041, 18.13], [-8.389, -3.487, 18.127], [-11.813, -12.649, 18.121], [-6.88, 1.182, 18.089], [-16.526, -11.706, 20.169], [-17.872, -7.32, 20.728], [-19.736, -14.938, 20.838], [-20.919, -10.954, 20.051], [-23.008, -18.316, 20.197], [-24.051, -14.196, 20.046], [-25.892, -21.83, 19.728], [-27.022, -17.738, 20.708], [-18.944, -12.27, 22.007], [-20.276, -8.646, 22.098], [-22.386, -15.911, 22.035], [-23.109, -12.013, 21.984], [-25.08, -19.809, 21.959], [-26.406, -15.031, 21.968], [-15.769, -9.192, 21.785], [-29.576, -18.358, 22.188], [-18.232, -10.002, 24.606], [-13.918, -10.577, 24.606], [-21.277, -13.45, 24.606], [-16.963, -14.025, 24.606], [-24.321, -16.898, 24.606], [-20.008, -17.472, 24.606], [-27.366, -20.345, 24.606], [-23.052, -20.92, 24.606], [-16.371, -11.535, 26.219], [-17.64, -7.513, 26.219], [-19.416, -14.982, 26.219], [-20.685, -10.96, 26.219], [-22.46, -18.43, 26.219], [-23.729, -14.408, 26.219], [-25.505, -21.878, 26.219], [-26.774, -17.855, 26.219], [-18.824, -12.492, 28.617], [-20.093, -8.47, 28.617], [-21.869, -15.94, 28.617], [-23.138, -11.918, 28.617], [-24.913, -19.388, 28.617], [-26.182, -15.365, 28.617], [-15.779, -9.045, 28.617], [-29.227, -18.813, 28.617], [-18.232, -10.002, 30.23], [-13.918, -10.577, 30.23], [-21.277, -13.45, 30.23], [-16.963, -14.025, 30.23], [-24.321, -16.898, 30.23], [-20.008, -17.472, 30.23], [-27.366, -20.345, 30.23], [-23.052, -20.92, 30.23]]}, "work_of_adhesion_is_capped": "The calculated work to part is larger than the metal's own work of cohesion, so the work of adhesion is the latter. The work to part is the interface's, and a margin of under about 0.1 J/m² doesn't settle which would break first.", "run_times": ["search of a film's placings with PET-MAD (176 atoms): 274 s on 16 vCPUs (AMD EPYC).", "r²SCAN+rVV10 relaxation of a slab (176 atoms): 432 s on 60 vCPUs (AMD EPYC).", "r²SCAN+rVV10 relaxation of a slab, 4 runs (48 to 128 atoms): 73 to 467 s each on 16 vCPUs (AMD EPYC, Intel Xeon)."]}